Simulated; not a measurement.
{"formula": "K3Cu2PdF9", "space_group": "P4/mmm", "property": "effective masses", "method": {"name": "r²SCAN without spin–orbit coupling or phonons, as the bare bands' conductivity masses, averaged over each edge's carriers at 300 K", "program": "The DFT code and BoltzTraP2 26.3.1"}, "notes": ["A carrier's mass is the harmonic mean over directions.", "The distance to the next band is the least at one k-point, among the states within 0.1 eV of the edge.", "Spin–orbit coupling splits a degenerate valence top, and can make the holes' density-of-states mass lighter.", "The moments are held in their order, which a real crystal may have lost at 300 K. Another order, even of nearly the same energy, can halve or double a heavy mass.", "Values are capped at 50 mₑ. A heavier mass is only rough, and the interpolation's noise can make it far too light.", "The remaining notes are on the crystal's structure and ground state.", "r²SCAN can choose the wrong magnetic order, or give one to a crystal that really has none."], "caution": "Some of these results are doubtful; see the notes after them.", "structure": {"cell": {"a": 4.187, "c": 11.867}, "sites": [["K", "1a", 0, 0, 0], ["K", "2g", 0, 0, 0.3188], ["Cu", "2h", 0.5, 0.5, 0.1602], ["Pd", "1d", 0.5, 0.5, 0.5], ["F", "1c", 0.5, 0.5, 0], ["F", "2e", 0, 0.5, 0.5], ["F", "2h", 0.5, 0.5, 0.3189], ["F", "4i", 0, 0.5, 0.1614]], "relaxed_in": "r²SCAN", "starting_structure": "a calculated one, made by putting other elements into a structure from the Materials Project or the Crystallography Open Database and relaxing it with the learned potential PET-OMat"}, "values": {"electron_mass_mₑ": 3.2, "electron_masses_by_direction_mₑ": {"in the ab plane": 2.2, "along c": 21}, "electron_density_of_states_mass_mₑ": 3.8, "effective_density_of_conduction_states_at_300_K_per_cm3": 1.9e+20, "distance_to_the_next_conduction_band_of_its_spin_eV": 0.24, "hole_mass_mₑ": 1.5, "hole_masses_by_direction_mₑ": {"in the ab plane": 1.0, "along c": "over 50"}, "hole_density_of_states_mass_mₑ": 3.7, "effective_density_of_valence_states_at_300_K_per_cm3": 1.8e+20, "distance_to_the_next_valence_band_of_its_spin_eV": 0.0}, "ground_state": {"method": "r²SCAN", "program": "dft", "energy_above_hull_meV_per_atom": 26, "magnetic_order": "antiferromagnetic"}, "notes_on_the_results": {"notes": ["Holes: 1.01 mₑ in the ab plane and over 100000 along c, with a harmonic mean of 1.52. Their density-of-states mass, with all bands and valleys, is 3.72 mₑ. Two bands of one spin meet at the edge, to within 5 meV.", "HSE06 puts a band edge in another valley, so the masses may differ from these.", "The gap of these bands, 0.20 eV, is well under HSE06's, 3.21, but HSE06 can overstate the gaps of such compounds, so either may be the nearer.", "The magnetic cell is twice as large as the crystal's primitive cell. That folds the bands, so the next band can be the same one, brought from another wavevector.", "The remaining notes are on the crystal's structure and ground state.", "Without a U, the gap in r²SCAN of a compound with moments on an open d shell can be several times too narrow."], "on_the_method": {"known_error": "We have no test on magnets or on bands as narrow as its electrons', whose masses depend strongly on the functional, and whose real carriers often hop as small polarons."}}, "run_times": {"this_property": ["r²SCAN single point with band energies, 6 runs (30 atoms, 100 k-points, spin-polarised): from 12 s (bands at 2 k-points) to 2.1 min (bands at 320 k-points) on 16 vCPUs, summing to 4.5 min.", "BoltzTraP2, band interpolation and Boltzmann transport (30 atoms, 8 bands, 164 irreducible k-points): 5 s on 4 vCPUs (AMD EPYC).", "Together these used 72 vCPU-minutes."]}}